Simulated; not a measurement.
{"material": "amorphous Ge₄₀Te₃₁S₂₉", "family": "selector and phase-change alloys", "design": {"base": "Ge", "second": "S", "second_percent": 29, "third": "Te", "third_percent": 31, "fourth": null, "fourth_percent": 0}, "nominal_atomic_percent": {"Ge": 40.0, "S": 29.0, "Te": 31.0}, "method": "One cell of this glass, which learned potentials quenched from the melt and DFT then relaxed. One cell's values scatter about the glass's. The melts were cooled under a load, which was chosen to bring six trial glasses near their measured densities. So fast a quench leaves more disorder than a real glass has, and the composition may really crystallise or unmix. VASP then calculated the cells in r²SCAN+rVV10 at one k-point, without spin. A cell counts as relaxed if no force is over 0.15 eV/Å. A learned potential proposes how the ions follow a strain or a field, and directions in which it slides are pinned. That can leave one cell's modulus a fifth too high. The moduli are Voigt's averages, an upper bound. Neighbours are counted within 0.4 Å of the sum of their covalent radii but not across four-membered rings, and their means are over the atoms. The mean bond length averages each kind of bond's median. The formation energy is from the elements' crystals and molecules, whose runs had their own cutoff and k-meshes, with no correction. The electrons' responses are plain r²SCAN's. The spectrum is of independent electrons on a finer mesh, with the empty bands raised by HSE06's shift. Tauc's line is fitted where α is 100,000 to 400,000 per cm. The index is at 1550 nm, from that spectrum alone. The index leaves out the defects' absorption, below the Tauc gap or under 0.25 eV in r²SCAN. A nearly gapless cell's index can be a fifth from the others'.", "check_against_measurements": {"summary": "Against measurements on chalcogenide films and glasses, this method's mean error, and its root-mean-square error in a change, were: density 3% low and 4% (32 cases, and 1 with no value); Young's modulus 14% low and 20% (32 cases); index 7% high and 11% (18 cases); dielectric constant κ 4% high and 24% (8 cases, and 2 with no value); Tauc gap 22% low and 29% (27 cases). Over amorphous materials of all sorts, they were 1% high and 2% for 50 bond lengths, and 1% high and 13% for 53 coordination numbers. Between like materials the Tauc gap did no better than predicting no change. There were too few cases to judge dielectric constant κ. No formation energy or thermal conductivity was compared.", "properties": {"density": {"bar": "met", "least_change_taken_as_resolved": "10%"}, "Young's modulus": {"bar": "missed, with an error in a change of 20%, against a bar of 13% and 44% for predicting no change", "least_change_taken_as_resolved": "22%"}, "refractive index": {"bar": "missed, with an error in a change of 11%, against a bar of 3.5% and 22% for predicting no change", "least_change_taken_as_resolved": "13%"}, "mean bond length": {"bar": "missed, with an error in a change of 2.7% among films, against a bar of 2% and 22% for predicting no change", "least_change_taken_as_resolved": "4%"}, "mean coordination number": {"bar": "missed, with an error in a change of 13% (15% among films), against a bar of 10% and 69% for predicting no change", "least_change_taken_as_resolved": "17%"}}, "failed": {"Tauc gap, between like materials": "an error in a change of 29%, against a bar of 9% and 24% for predicting no change"}}, "atoms_in_the_cell": {"Ge": 40, "S": 29, "Te": 31}, "density_g_per_cm3": 4.453, "youngs_modulus_gpa": 25.115, "mean_coordination": 2.84, "mean_bond_length_angstrom": 2.519, "formation_energy_ev_per_atom": -0.076, "static_dielectric_constant": 17.898, "refractive_index": 3.445, "tauc_gap_ev": 0.866, "bulk_modulus_gpa": 19.245, "shear_modulus_gpa": 9.792, "electronic_dielectric_constant": 10.91, "hse06_gap_between_levels_at_gamma_ev": 1.058, "failures": [], "structure_from_the_learned_potential": {"cubic_cell_side_angstrom": 14.201, "positions_angstrom": {"Ge": [[14.071, 5.408, 12.193], [0.18, 1.926, 12.683], [0.187, 7.792, 5.0], [8.298, 13.081, 12.967], [4.915, 8.84, 10.051], [11.543, 8.782, 7.074], [0.156, 1.807, 6.262], [3.138, 10.207, 6.699], [11.158, 3.177, 8.835], [12.491, 10.852, 9.634], [2.757, 7.575, 12.563], [9.949, 11.886, 7.749], [6.765, 8.761, 0.751], [5.812, 11.138, 9.037], [7.476, 12.394, 3.211], [1.963, 13.168, 5.513], [2.067, 4.753, 6.433], [9.674, 4.707, 0.188], [5.111, 5.407, 5.036], [10.076, 1.522, 3.357], [6.991, 6.792, 12.692], [7.944, 12.561, 9.165], [12.972, 5.118, 5.684], [8.596, 5.657, 5.709], [6.93, 4.355, 2.267], [3.248, 0.909, 14.041], [13.937, 7.859, 0.627], [9.705, 0.41, 0.229], [10.651, 5.737, 12.305], [6.016, 12.827, 1.12], [11.576, 8.895, 3.41], [11.191, 12.285, 3.364], [3.233, 1.589, 7.761], [8.725, 2.517, 8.197], [14.129, 12.681, 12.241], [3.29, 4.468, 2.056], [10.066, 8.568, 10.428], [8.994, 5.358, 3.253], [12.085, 1.312, 11.906], [12.806, 10.306, 14.194]], "S": [[13.29, 5.691, 0.053], [6.22, 13.793, 13.289], [8.324, 1.182, 1.798], [10.628, 10.79, 10.792], [3.647, 0.441, 5.886], [1.192, 3.683, 11.676], [12.735, 10.696, 2.401], [12.136, 12.28, 7.966], [8.695, 13.807, 10.878], [10.951, 7.921, 12.492], [0.005, 14.144, 5.065], [9.369, 11.462, 2.256], [2.913, 6.239, 4.997], [12.84, 9.62, 5.438], [9.552, 9.75, 7.107], [11.902, 1.189, 9.698], [12.264, 4.913, 10.964], [0.236, 11.15, 10.62], [1.259, 3.249, 4.949], [0.531, 11.682, 14.116], [0.827, 7.263, 11.41], [8.181, 3.491, 6.142], [1.159, 0.213, 11.56], [1.599, 11.771, 7.187], [13.33, 7.352, 2.859], [12.85, 8.759, 8.868], [10.268, 2.123, 12.996], [11.991, 13.302, 12.391], [1.058, 1.492, 8.273]], "Te": [[4.647, 6.193, 11.367], [0.928, 1.792, 0.938], [4.213, 4.022, 7.664], [7.026, 3.788, 13.918], [5.314, 6.397, 2.339], [11.071, 3.959, 2.465], [9.42, 7.168, 1.439], [7.33, 0.329, 7.375], [8.536, 5.709, 10.506], [6.666, 7.232, 6.328], [2.498, 11.949, 3.288], [2.317, 7.376, 0.917], [4.103, 3.519, 13.861], [3.404, 10.056, 12.015], [7.551, 9.386, 11.434], [0.151, 5.45, 7.97], [5.509, 11.246, 6.429], [4.639, 1.064, 9.885], [5.274, 2.804, 3.611], [4.58, 10.514, 0.734], [3.984, 12.63, 10.212], [4.246, 0.281, 2.281], [2.863, 8.306, 8.361], [11.864, 0.146, 1.722], [2.428, 9.321, 4.277], [10.826, 6.244, 7.099], [6.179, 9.92, 3.138], [7.179, 3.275, 10.212], [11.872, 2.573, 6.23], [8.671, 10.553, 13.772], [9.481, 13.514, 5.772]]}}, "structure_relaxed_by_dft": {"cubic_cell_side_angstrom": 14.268, "positions_angstrom": {"Ge": [[14.146, 5.413, 12.361], [0.175, 1.923, 12.856], [0.43, 7.727, 5.149], [8.332, 13.088, 13.038], [5.034, 8.907, 10.003], [11.553, 8.89, 7.076], [0.054, 1.654, 6.262], [3.213, 10.251, 6.609], [11.307, 3.192, 8.882], [12.543, 10.938, 9.632], [2.769, 7.609, 12.628], [9.868, 11.912, 7.851], [6.92, 8.771, 0.738], [5.704, 11.303, 9.045], [7.5, 12.442, 3.096], [2.029, 13.233, 5.458], [1.805, 4.694, 6.296], [9.727, 4.768, 0.212], [4.951, 5.635, 5.04], [10.047, 1.474, 3.32], [7.051, 6.891, 12.741], [7.896, 12.573, 9.272], [12.851, 5.052, 5.666], [8.738, 5.684, 5.755], [7.01, 4.556, 2.339], [3.248, 0.878, 14.137], [13.949, 7.875, 0.761], [9.713, 0.41, 0.179], [10.663, 5.73, 12.347], [5.979, 12.732, 1.038], [11.682, 8.937, 3.519], [11.255, 12.333, 3.371], [3.157, 1.632, 7.723], [8.839, 2.529, 8.261], [14.152, 12.733, 12.275], [3.47, 4.336, 2.166], [10.188, 8.593, 10.449], [9.134, 5.439, 3.294], [12.157, 1.348, 12.013], [12.784, 10.356, 0.099]], "S": [[13.346, 5.688, 0.145], [6.219, 13.717, 13.271], [8.317, 1.118, 1.762], [10.759, 10.815, 10.903], [3.662, 0.487, 5.862], [1.2, 3.675, 11.843], [12.85, 10.759, 2.48], [12.042, 12.389, 8.012], [8.754, 13.796, 10.946], [11.018, 7.91, 12.554], [14.237, 14.056, 5.066], [9.443, 11.469, 2.24], [2.249, 6.182, 4.711], [12.677, 9.875, 5.478], [9.503, 9.732, 7.378], [12.067, 1.243, 9.788], [12.356, 4.854, 11.122], [0.249, 11.365, 10.522], [1.124, 3.06, 4.903], [0.477, 11.672, 14.127], [0.836, 7.246, 11.489], [8.46, 3.471, 6.131], [1.148, 0.223, 11.696], [1.695, 11.835, 7.148], [13.504, 7.374, 3.03], [12.927, 8.858, 8.846], [10.281, 2.134, 13.014], [12.021, 13.39, 12.447], [1.003, 1.377, 8.269]], "Te": [[4.671, 6.202, 11.486], [0.974, 1.8, 1.039], [4.019, 4.118, 7.512], [7.131, 3.827, 14.082], [5.291, 6.512, 2.286], [11.122, 3.912, 2.471], [9.624, 7.225, 1.448], [7.325, 0.368, 7.497], [8.576, 5.74, 10.529], [6.839, 7.225, 6.375], [2.759, 12.118, 3.22], [2.29, 7.362, 0.894], [4.207, 3.462, 13.989], [3.437, 10.095, 12.004], [7.623, 9.468, 11.434], [14.249, 5.268, 7.984], [5.568, 11.341, 6.392], [4.495, 1.28, 9.929], [5.564, 3.086, 3.875], [4.642, 10.386, 0.617], [3.98, 12.854, 10.227], [4.327, 0.202, 2.256], [2.975, 8.344, 8.302], [11.87, 0.135, 1.667], [2.433, 9.404, 4.25], [10.887, 6.297, 7.198], [6.336, 9.907, 3.128], [7.161, 3.369, 10.149], [11.845, 2.456, 6.259], [8.818, 10.559, 13.787], [9.275, 13.473, 5.801]]}}, "run_times": ["melt and quench on a learned NEP in LAMMPS, and an anneal on PET-MAD-S 1.6, 6 runs (100 atoms): 952 to 2,401 s each on 4 vCPUs (AMD EPYC).", "r²SCAN+rVV10 relaxation in VASP, 6 runs (100 atoms): 838 to 1,718 s each on 16 vCPUs (AMD EPYC, Intel Xeon).", "r²SCAN response to a field in VASP, 4 runs (100 atoms): 2,607 to 3,549 s each on 16 vCPUs (AMD EPYC).", "r²SCAN+rVV10 force constants in VASP, 4 runs (100 atoms): 312 to 833 s each on 16 vCPUs (AMD EPYC, Intel Xeon).", "r²SCAN+rVV10 elastic constants in VASP, 6 runs (100 atoms): 1,106 to 1,718 s each on 16 vCPUs (AMD EPYC).", "HSE06 levels in VASP, 4 runs (100 atoms): 155 to 277 s each on 16 vCPUs (AMD EPYC, Intel Xeon).", "r²SCAN optical spectrum in VASP, 4 runs (100 atoms): 691 to 909 s each on 16 vCPUs (AMD EPYC)."]}